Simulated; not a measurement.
{"formula": "PtZn5", "space_group": "P-62m", "property": "relaxed structure and formation energy", "method": {"name": "r²SCAN", "program": "our DFT code", "known_error": "On alloys and other crystals with few anions or none in our tests, it missed measured formation enthalpies by 0.05 eV per atom and volumes by 1.5% on average. Its competing phases and elements may have used one too. Put on one zero, their energies agreed within 0.13 meV per atom in nine of ten, but about one magnetic run in fifty ended in another state."}, "notes": ["A learned potential took the relaxation's first steps, and DFT finished it. No distortion of lower symmetry was looked for, except any that an order of spins or orbitals brings, so the crystal may be unstable against one.", "The values with spin–orbit coupling rest on a further run, with no atom moved. All the others leave it out. In our tests on six compounds, our DFT code and VASP differed by 0.01 eV per atom on average in the coupling's effect on the formation energy.", "The hull is built from a list of measured and predicted phases of these elements, in the same method. Most of those were relaxed by a learned potential and then loosely by DFT, which in a few left the potential's cell as it was.", "In our tests the cohesive energies of 22 transition metals missed by 0.4 eV per atom on average, and a compound carries its elements' errors in proportion.", "The states at the Fermi level are averaged over about 0.1 eV.", "A label such as Zn1 counts that element's sites, in the structure's order.", "The formation energy is relative to fcc Pt and hcp Zn."], "structure": {"cell": {"a": 4.751, "c": 4.29}, "sites": [["Pt", "1a", 0, 0, 0], ["Zn", "2c", "1/3", "2/3", 0], ["Zn", "3g", 0.3346, 0, 0.5]], "relaxed_in": "r²SCAN", "before_relaxation": {"source": "a calculated one from the Alexandria database", "space_group": "P-62m", "cell": {"a": 4.795, "c": 4.387}, "sites": [["Pt", "1a", 0, 0, 0], ["Zn", "2c", "1/3", "2/3", 0], ["Zn", "3g", 0.3331, 0, 0.5]]}}, "values": {"formation_energy_eV_per_atom": -0.292, "energy_above_hull_meV_per_atom": 31, "cohesive_energy_eV_per_atom": 2.47, "band_gap_eV": 0.0, "states_at_fermi_level_per_eV_per_atom": 0.24, "unenhanced_sommerfeld_coefficient_mJ_per_K2_per_mol_of_atoms": 0.57, "density_g_per_cm3": 10.34, "volume_Å3_per_atom": 13.98, "magnetic_order": "none", "formation_energy_with_spin_orbit_eV_per_atom": -0.282, "band_gap_with_spin_orbit_eV": 0.0, "states_at_fermi_level_with_spin_orbit_per_eV_per_atom": 0.24, "dimensions_of_bonding": 3, "is_polar": false, "nearest_neighbours_Å": {"Zn–Zn": 2.66, "Pt–Zn": 2.67}, "neighbours": {"Pt": "12 Zn (6 at 2.67 and 6 at 2.74 Å) [anticuboctahedron]", "Zn1": "9 Zn (6 at 2.66 and 3 at 2.74 Å) and 3 Pt at 2.74 Å [anticuboctahedron]", "Zn2": "10 Zn (4 at 2.66, 4 at 2.74 and 2 at 2.75 Å) and 2 Pt at 2.67 Å [anticuboctahedron]"}, "lowest_mixture_of_other_formulas": [{"formula": "Pt2Zn11", "space_group": "I-43m", "share_of_atoms": 0.867, "formation_energy_eV_per_atom": -0.306, "structure_is_by_analogy": true}, {"formula": "PtZn3", "space_group": "I4/mmm", "share_of_atoms": 0.133, "formation_energy_eV_per_atom": -0.441, "structure_is_from": "the Materials Project"}], "energy_above_that_mixture_meV_per_atom": 31}, "notes_on_the_results": {"notes": ["Learned potentials relaxed some other structures of this formula and put them higher, and DFT didn't calculate them. The nearest is in space group F-43m, and is estimated to lie about 125 meV per atom higher.", "The relaxed crystal is itself among the listed phases, one from Alexandria.", "No lower state came from starting with parallel or opposed spins."]}, "run_times": {"relaxation_and_ground_state": ["The learned potential PET-MAD, first guess at the structure, which DFT may not use (6 atoms): 11 s on 4 vCPUs (AMD EPYC).", "Our DFT code, r²SCAN single point, 7 runs: from 8 s (6 atoms, 150 k-points, spin-polarised) to 19 s (6 atoms, 1,452 k-points) on 4 vCPUs (AMD EPYC), summing to 86 s.", "Our DFT code, r²SCAN single point, 2 runs (12 atoms, 256 k-points, spin-polarised, light settings): 10 to 12 s each on 16 vCPUs (AMD EPYC).", "Our DFT code, r²SCAN relaxation (6 atoms, 576 k-points, 7 steps): 16 s on 4 vCPUs (AMD EPYC).", "Our DFT code, r²SCAN relaxation (6 atoms, 1,452 k-points, 5 steps): 11 s on 16 vCPUs (AMD EPYC).", "Our DFT code, r²SCAN single point with band energies (6 atoms, 576 k-points, bands at 210 k-points): 16 s on 4 vCPUs (AMD EPYC).", "Our DFT code, r²SCAN single point with density of states (6 atoms, 252 k-points, 2,016-point k-mesh for the density of states): 16 s on 4 vCPUs (AMD EPYC).", "Our DFT code, r²SCAN+SOC single point with density of states (6 atoms, 252 k-points, 2,016-point k-mesh for the density of states): 16 s on 16 vCPUs (AMD EPYC).", "Together these used 23 vCPU-minutes."]}}